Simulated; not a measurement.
{"formula": "C18H15FN2O2", "space_group": "P-1", "property": "electric field gradients and quadrupole couplings", "method": {"name": "r²SCAN+rVV10", "program": "dft", "known_error": "In our tests on 74 crystals, 83 quadrupole couplings of various elements lay typically 10% from the measured ones, and within 25% four times in five, though small ones can be far off."}, "notes": ["The gradients are for atoms at rest. Vzz is the tensor's principal value of largest size. A coupling is the size of eQVzz/h, for the isotope's tabulated quadrupole moment Q (Stone, IAEA, INDC(NDS)-0833, 2021). A site's number counts its element's sites in the structure's order.", "Our tests had no ²H, and no ¹⁴N in a molecule. Where water or a CH₃, NH₃ or NH₄ group turns, a measured coupling is an average, and can be far smaller.", "The remaining notes are on the crystal's structure and ground state.", "In a crystal of molecules, the gap in r²SCAN+rVV10 was typically 35 to 45% narrower than by G₀W₀ in our tests."], "caution": "Some of these results are doubtful; see the notes after them.", "structure": {"cell": {"a": 7.548, "b": 9.326, "c": 10.817, "alpha": 106.42, "beta": 91.85, "gamma": 101.17}, "sites": [["C", "2i", 0.0256, 0.2444, 0.2301], ["C", "2i", 0.0546, 0.7378, 0.6539], ["C", "2i", 0.0772, 0.8432, 0.8856], ["C", "2i", 0.0818, 0.8828, 0.3385], ["C", "2i", 0.1594, 0.644, 0.2541], ["C", "2i", 0.2078, 0.5404, 0.1377], ["C", "2i", 0.2216, 0.3191, 0.229], ["C", "2i", 0.2355, 0.8053, 0.6525], ["C", "2i", 0.2335, 0.5601, 0.0171], ["C", "2i", 0.2588, 0.9102, 0.8864], ["C", "2i", 0.2829, 0.4262, 0.9443], ["C", "2i", 0.295, 0.4744, 0.7304], ["C", "2i", 0.3339, 0.8878, 0.7691], ["C", "2i", 0.3229, 0.3839, 0.8094], ["C", "2i", 0.3277, 0.4315, 0.6009], ["C", "2i", 0.387, 0.2506, 0.7564], ["C", "2i", 0.3878, 0.2969, 0.5481], ["C", "2i", 0.4181, 0.2073, 0.6268], ["H", "2i", 0.0256, 0.1716, 0.6145], ["H", "2i", 0.0218, 0.3311, 0.437], ["H", "2i", 0.0157, 0.857, 0.9765], ["H", "2i", 0.0354, 0.9648, 0.2981], ["H", "2i", 0.2003, 0.9391, 0.4079], ["H", "2i", 0.22, 0.6595, 0.9888], ["H", "2i", 0.2735, 0.3994, 0.3232], ["H", "2i", 0.2975, 0.7895, 0.5621], ["H", "2i", 0.2446, 0.5777, 0.7697], ["H", "2i", 0.3058, 0.2342, 0.2027], ["H", "2i", 0.3395, 0.9786, 0.9756], ["H", "2i", 0.3041, 0.5031, 0.5411], ["H", "2i", 0.4126, 0.183, 0.8186], ["H", "2i", 0.4111, 0.2624, 0.4465], ["H", "2i", 0.4676, 0.1032, 0.5875], ["O", "2i", 0.1302, 0.7715, 0.2303], ["O", "2i", 0.1473, 0.6202, 0.3586], ["N", "2i", 0.2441, 0.4012, 0.1327], ["N", "2i", 0.2882, 0.3303, 0.0163], ["F", "2i", 0.5124, 0.9495, 0.7688]], "relaxed_in": "r²SCAN+rVV10", "starting_structure": "a measured one from the Crystallography Open Database"}, "values": {"sites": {"C1": {"Vzz_1e21_V_per_m2": 2.28, "asymmetry": 0.57}, "C2": {"Vzz_1e21_V_per_m2": 3.13, "asymmetry": 0.09}, "C3": {"Vzz_1e21_V_per_m2": 2.93, "asymmetry": 0.08}, "C4": {"Vzz_1e21_V_per_m2": 4.92, "asymmetry": 0.09}, "C5": {"Vzz_1e21_V_per_m2": -3.01, "asymmetry": 0.94}, "C6": {"Vzz_1e21_V_per_m2": -1.79, "asymmetry": 0.82}, "C7": {"Vzz_1e21_V_per_m2": 3.49, "asymmetry": 0.43}, "C8": {"Vzz_1e21_V_per_m2": 2.42, "asymmetry": 0.2}, "C9": {"Vzz_1e21_V_per_m2": 1.9, "asymmetry": 0.27}, "C10": {"Vzz_1e21_V_per_m2": 2.3, "asymmetry": 0.22}, "C11": {"Vzz_1e21_V_per_m2": -1.58, "asymmetry": 0.86}, "C12": {"Vzz_1e21_V_per_m2": 2.88, "asymmetry": 0.11}, "C13": {"Vzz_1e21_V_per_m2": -4.51, "asymmetry": 0.89}, "C14": {"Vzz_1e21_V_per_m2": 2.66, "asymmetry": 0.46}, "C15": {"Vzz_1e21_V_per_m2": 2.96, "asymmetry": 0.11}, "C16": {"Vzz_1e21_V_per_m2": 2.98, "asymmetry": 0.08}, "C17": {"Vzz_1e21_V_per_m2": 2.76, "asymmetry": 0.19}, "C18": {"Vzz_1e21_V_per_m2": 2.74, "asymmetry": 0.28}, "H1": {"Vzz_1e21_V_per_m2": 2.72, "asymmetry": 0.1, "isotope": "2H", "quadrupole_coupling_size_MHz": 0.188, "highest_NQR_line_MHz": 0.146}, "H2": {"Vzz_1e21_V_per_m2": 2.84, "asymmetry": 0.06, "isotope": "2H", "quadrupole_coupling_size_MHz": 0.196, "highest_NQR_line_MHz": 0.15}, "H3": {"Vzz_1e21_V_per_m2": 2.8, "asymmetry": 0.06, "isotope": "2H", "quadrupole_coupling_size_MHz": 0.193, "highest_NQR_line_MHz": 0.148}, "H4": {"Vzz_1e21_V_per_m2": 2.78, "asymmetry": 0.09, "isotope": "2H", "quadrupole_coupling_size_MHz": 0.192, "highest_NQR_line_MHz": 0.148}, "H5": {"Vzz_1e21_V_per_m2": 2.76, "asymmetry": 0.09, "isotope": "2H", "quadrupole_coupling_size_MHz": 0.19, "highest_NQR_line_MHz": 0.147}, "H6": {"Vzz_1e21_V_per_m2": 3.0, "asymmetry": 0.06, "isotope": "2H", "quadrupole_coupling_size_MHz": 0.207, "highest_NQR_line_MHz": 0.159}, "H7": {"Vzz_1e21_V_per_m2": 2.74, "asymmetry": 0.08, "isotope": "2H", "quadrupole_coupling_size_MHz": 0.189, "highest_NQR_line_MHz": 0.146}, "H8": {"Vzz_1e21_V_per_m2": 2.87, "asymmetry": 0.04, "isotope": "2H", "quadrupole_coupling_size_MHz": 0.199, "highest_NQR_line_MHz": 0.151}, "H9": {"Vzz_1e21_V_per_m2": 2.88, "asymmetry": 0.07, "isotope": "2H", "quadrupole_coupling_size_MHz": 0.199, "highest_NQR_line_MHz": 0.153}, "H10": {"Vzz_1e21_V_per_m2": 2.69, "asymmetry": 0.06, "isotope": "2H", "quadrupole_coupling_size_MHz": 0.186, "highest_NQR_line_MHz": 0.142}, "H11": {"Vzz_1e21_V_per_m2": 2.9, "asymmetry": 0.08, "isotope": "2H", "quadrupole_coupling_size_MHz": 0.2, "highest_NQR_line_MHz": 0.154}, "H12": {"Vzz_1e21_V_per_m2": 2.83, "asymmetry": 0.06, "isotope": "2H", "quadrupole_coupling_size_MHz": 0.196, "highest_NQR_line_MHz": 0.15}, "H13": {"Vzz_1e21_V_per_m2": 2.92, "asymmetry": 0.05, "isotope": "2H", "quadrupole_coupling_size_MHz": 0.202, "highest_NQR_line_MHz": 0.154}, "H14": {"Vzz_1e21_V_per_m2": 2.89, "asymmetry": 0.07, "isotope": "2H", "quadrupole_coupling_size_MHz": 0.2, "highest_NQR_line_MHz": 0.153}, "H15": {"Vzz_1e21_V_per_m2": 2.91, "asymmetry": 0.06, "isotope": "2H", "quadrupole_coupling_size_MHz": 0.201, "highest_NQR_line_MHz": 0.154}, "O1": {"Vzz_1e21_V_per_m2": 15.9, "asymmetry": 0.41, "isotope": "17O", "quadrupole_coupling_size_MHz": 9.83, "highest_NQR_line_MHz": 2.86}, "O2": {"Vzz_1e21_V_per_m2": -14.5, "asymmetry": 0.09, "isotope": "17O", "quadrupole_coupling_size_MHz": 8.96, "highest_NQR_line_MHz": 2.68}, "N1": {"Vzz_1e21_V_per_m2": -6.32, "asymmetry": 0.43, "Vzz_axis": "at 88° to its shortest bond (to N)", "isotope": "14N", "quadrupole_coupling_size_MHz": 3.12, "highest_NQR_line_MHz": 2.68}, "N2": {"Vzz_1e21_V_per_m2": -8.98, "asymmetry": 0.68, "Vzz_axis": "at 70° to its shortest bond (to N)", "isotope": "14N", "quadrupole_coupling_size_MHz": 4.44, "highest_NQR_line_MHz": 4.08}, "F": {"Vzz_1e21_V_per_m2": 27.1, "asymmetry": 0.16}}}, "ground_state": {"method": "r²SCAN+rVV10", "program": "dft", "energy_above_hull_meV_per_atom": 245, "magnetic_order": "none"}, "notes_on_the_results": {"notes": ["By Löwdin's projections, N1's p orbital along the axis of Vzz holds 1.45 electrons, and the two across it 1.13 each on average; N2's p orbital along the axis of Vzz holds 1.54 electrons, and the two across it 1.11 each on average. These counts move charge from anions to cations, so they compare only between sites with like neighbours, and to about 0.03 electron. In our tests such counts followed large changes of a gradient, but not always those of about 10%.", "Where the asymmetry is near 1, Vzz's sign and axis say little.", "The remaining notes are on the crystal's structure and ground state.", "Its volume ends 8% smaller than in the measured structure from which it began. The calculation leaves out thermal and zero-point expansion."]}, "run_times": {"this_property": ["r²SCAN+rVV10 single point with electric field gradients (76 atoms, 60 k-points): 15 s on 16 vCPUs (AMD EPYC).", "r²SCAN+rVV10 single point (76 atoms, 60 k-points): 79 s on 16 vCPUs (Intel Xeon).", "Together these used 25 vCPU-minutes."]}}